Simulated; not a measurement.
{"formula": "Na3MoBr7", "space_group": "Cm", "property": "refractive index and optical absorption", "method": {"name": "r²SCAN+U+rVV10 by independent particles, moved to HSE06's gap, without excitons, local fields, phonons or spin–orbit coupling", "program": "dft", "known_error": "We have no test on magnets, and in our tests on 54 other crystals with direct gaps over 1.2 eV, it missed the refractive index measured below the gap by 3% on average."}, "notes": ["In a magnet one shift for all transitions is crude, and those within an ion's own shell, which colour many such crystals, are missing.", "The onsets share the error of HSE06's gap. In our one test on a magnet of a 4d or 5d metal HSE06's gap was about 2 eV wider than the measured one, and in 44 magnetic insulators of 3d metals it missed by 0.7 eV on average.", "The remaining notes are on the crystal's structure and ground state.", "r²SCAN+U+rVV10 can choose the wrong magnetic order, or give one to a crystal that really has none."], "caution": "Some of these results are doubtful; see the notes after them.", "values": {"refractive_index_at_long_wavelengths": 1.94, "electronic_permittivity": 3.75, "refractive_index_at_589_nm": 1.83, "refractive_index_at_589_nm_by_polarisation": {"at 38° from a": 1.63, "at 33° from c": 1.85, "along b": 2.01}, "birefringence_at_long_wavelengths": 0.208, "birefringence_at_589_nm": 0.384, "abbe_number": null, "onset_of_direct_absorption_at_1_per_μm_eV": 1.46, "onset_above_band_gap_eV": 0.01, "onset_of_direct_absorption_at_10_per_μm_eV": 1.84, "direct_absorption_at_589_nm_per_μm": 3.5, "efficiency_of_an_ideal_solar_cell_0.5_μm_thick_by_direct_absorption_percent": 31.1}, "structure": {"cell": {"a": 11.596, "b": 8.887, "c": 7.039, "beta": 95.51}, "sites": [["Na", "2a", 0, 0, 0], ["Na", "4b", 0.173, 0.2717, 0.4829], ["Mo", "2a", 0.67, 0, 0.9873], ["Br", "2a", 0.0731, 0, 0.386], ["Br", "2a", 0.539, 0, 0.2651], ["Br", "2a", 0.8035, 0, 0.7028], ["Br", "4b", 0.0393, 0.3004, 0.8118], ["Br", "4b", 0.2974, 0.296, 0.1422]], "relaxed_in": "r²SCAN+U+rVV10 (U = 2.7 eV on Mo)", "starting_structure": "a calculated one from the Alexandria database"}, "ground_state": {"method": "r²SCAN+U+rVV10", "program": "dft", "energy_above_hull_meV_per_atom": 105, "magnetic_order": "antiferromagnetic", "kind_of_order_is_decided_in_this_method": false}, "notes_on_the_results": {"notes": ["Every transition is moved up by 0.48 eV, which makes the least direct gap 1.46 eV, as in HSE06. That is also its band gap, to within 0.02 eV.", "The transition across r²SCAN+U+rVV10's least direct gap is weak: its Kane energy 2|p|²/m is 0.02 eV, as a mean over polarisations. No transition at that point up to 3.0 eV higher has a mean Kane energy of 1 eV.", "The polarisations' onsets lie close together: their spread, from where one reaches 1 per μm to where all do, is 0.06 eV.", "Up to 8 eV, the mean ε₂, smoothed by 0.1 eV, has 5 peaks, of which the lowest in energy and the most prominent are 1.6 at 1.9 eV, 2.5 at 4.4 eV, 2.5 at 6.0 eV and 2.4 at 6.8 eV.", "Light of 589 nm lies above the direct gap, so the index there is the real part of a complex one, which we haven't tested and which can change fast with the wavelength. The mean index rises by 0.0001 from 656 to 486 nm, for an Abbe number of 6317.2, which doesn't count, since the crystal absorbs at or near those wavelengths.", "Sunlight (AM1.5G) offers 30.7 mA/cm² above the band gap of 1.45 eV, of which a film 500 nm thick on a mirror, with no reflection at its front, absorbs 29.2. With only the radiative loss of a perfect absorber with that gap, a film's efficiency would be 31.1%.", "The remaining notes are on the crystal's structure and ground state.", "The magnetic order is undecided, since the lowest states are too close to rank with confidence. The spins lie 7.0 Å or more apart and hardly couple, so they would be paramagnetic at all but the lowest temperatures.", "The gap depends on the order: in r²SCAN+U+rVV10 and on the same k-points, another state, with a net moment of 2.0 μB per formula unit, has a gap that is 0.11 eV narrower.", "The gap in r²SCAN+U+rVV10 may be too narrow, but a U on Mo or W can also open a gap in a crystal that is really a metal."]}, "run_times": {"this_property": ["HSE06 single point with band energies, 2 runs (22 atoms, 16 k-points, bands at 4 k-points, spin-polarised): 70 to 96 s each on 32 vCPUs (Intel Xeon).", "PBEsol+U single point, 2 runs (22 atoms, 4 k-points, spin-polarised): 11 to 14 s each on 4 vCPUs (Intel Xeon).", "PBEsol+U search for the lowest filling of the orbitals (22 atoms, 4 k-points, spin-polarised, light settings): 2.2 min on 4 vCPUs (Intel Xeon).", "r²SCAN+U+rVV10 single point with independent-particle optics (22 atoms, 72 k-points, 224 bands, k·p interpolation between the k-points, spin-polarised): 2.9 min on 16 vCPUs (Intel Xeon).", "r²SCAN+U+rVV10 single point with independent-particle optics (22 atoms, 72 k-points, 1 k-point for the optics, 46 empty bands, spin-polarised): 1.9 min on 16 vCPUs (Intel Xeon).", "Together these used 2.9 vCPU-hours."]}}